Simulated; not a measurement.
{"formula": "RbVO3", "space_group": "Pbcm", "property": "Seebeck coefficient against doping and temperature", "of": {"carriers": "electrons"}, "method": {"name": "Boltzmann equation at a constant relaxation time, on r²SCAN's bands with spin–orbit coupling", "program": "The DFT code and BoltzTraP2 26.3.1", "known_error": "In our only tests with gaps over 1 eV in r²SCAN, on three oxides and TiCoSb, whose gaps reach 2.2 eV, it fell short of all 14 measured coefficients, typically by a third. Our checks add no k-points between the lines that a note describes, so a value can occasionally be off by several times what they show, above all where many bands cross near an edge, as in a supercell."}, "notes": ["Each mass is that of one parabolic band with as many electrons and the same conductivity or Seebeck coefficient.", "While one sign of carrier conducts, the coefficient depends on how the relaxation time changes with energy, and not on its length. The second set of values has scattering in proportion to the density of states, which in doped crystals missed measurements by more, nearly always falling short, and sometimes had the wrong sign.", "Doping only moves the Fermi level in the static crystal's bands, which is crude at 10²¹ per cm³. Phonon drag and polarons are left out, and whether the crystal can be so doped or so heated isn't calculated.", "The remaining notes are on the crystal's structure and ground state.", "In a chromate or an alkali metal's vanadate, the gap in r²SCAN can be too wide, as four were by 15 to 23% in our tests."], "caution": "Some of these results are doubtful; see the notes after them.", "values": {"net_doping_per_cm3": [1e+18, 1e+19, 1e+20, 1e+21], "seebeck_coefficient_microvolt_per_K": {"300 K": [-746, -548, -354, -181], "600 K": [-824, -626, -428, -231], "900 K": [-845, -647, -448, -248]}, "seebeck_coefficient_with_scattering_by_density_of_states_microvolt_per_K": {"300 K": [-673, -475, -282, -140], "600 K": [-814, -616, -419, -235], "900 K": [-856, -658, -460, -264]}, "seebeck_coefficient_by_axis_microvolt_per_K": {"a": {"300 K": [-681, -483, -286, -98], "600 K": [-762, -564, -366, -173], "900 K": [-818, -620, -422, -230]}, "b": {"300 K": [-752, -554, -361, -198], "600 K": [null, null, null, null], "900 K": [null, null, null, null]}, "c": {"300 K": [-751, -553, -358, -185], "600 K": [-826, -627, -429, -232], "900 K": [-846, -647, -449, -248]}}, "conductivity_over_relaxation_time_1e18_per_ohm_m_s": {"300 K": [0.0045, 0.045, 0.43, 3.7], "600 K": [0.0035, 0.035, 0.35, 3.4], "900 K": [0.0032, 0.032, 0.32, 3.1]}, "conductivity_over_relaxation_time_by_axis_1e18_per_ohm_m_s": {"a": {"300 K": [0.00095, 0.0095, 0.09, 0.58], "600 K": [0.00042, 0.0042, 0.041, 0.34], "900 K": [0.00031, 0.0031, 0.031, 0.28]}, "b": {"300 K": [0.0014, 0.013, 0.13, 1.1], "600 K": [null, null, null, null], "900 K": [null, null, null, null]}, "c": {"300 K": [0.011, 0.11, 1.1, 9.4], "600 K": [0.0089, 0.089, 0.89, 8.6], "900 K": [0.0082, 0.082, 0.82, 8.0]}}, "fermi_level_above_the_conduction_band_bottom_eV": {"300 K": [-0.16, -0.1, -0.04, 0.03], "600 K": [-0.38, -0.26, -0.14, -0.01], "900 K": [-0.61, -0.43, -0.25, -0.06]}, "conductivity_mass_in_electron_masses": {"300 K": [6.3, 6.3, 6.5, 7.6], "600 K": [8.0, 8.1, 8.1, 8.4], "900 K": [8.8, 8.8, 8.8, 9.0]}, "seebeck_mass_in_electron_masses": {"300 K": [7.1, 7.1, 7.2, 8.2], "600 K": [6.5, 6.5, 6.5, 6.2], "900 K": [5.1, 5.1, 5.0, 4.8]}, "highest_power_factor_over_relaxation_time_1e10_W_per_m_K2_s": {"300 K": 12, "600 K": 18, "900 K": 19}, "doping_at_that_power_factor_per_cm3": {"300 K": 1e+21, "600 K": 1e+21, "900 K": 1e+21}, "seebeck_coefficient_at_that_power_factor_microvolt_per_K": {"300 K": -181, "600 K": -231, "900 K": -248}, "gap_of_these_bands_eV": 3.45}, "structure": {"cell": {"a": 5.303, "b": 11.381, "c": 5.702}, "sites": [["Rb", "4d", 0.068, 0.1009, 0.25], ["V", "4d", 0.4666, 0.8346, 0.25], ["O", "4c", 0.4318, 0.25, 0], ["O", "4d", 0.1579, 0.8497, 0.25], ["O", "4d", 0.3975, 0.4633, 0.25]], "relaxed_in": "r²SCAN", "starting_structure": "a measured one from the Crystallography Open Database"}, "ground_state": {"method": "r²SCAN", "program": "dft", "energy_above_hull_meV_per_atom": 0, "magnetic_order": "none"}, "notes_on_the_results": {"notes": ["The electrons are so heavy that they may hop rather than move in bands, which the calculation assumes.", "The bands have a gap of 3.45 eV, against a gap of 3.45 eV without spin–orbit coupling.", "Within 0.3 eV of their bottom, the conduction bands have minima at the zone-boundary point k = (0.5, 0, 0) (one valley) and at the zone-boundary point k = (0.5, 0.5, 0) (one valley, 0.03 eV higher). Here k is in the reciprocal axes of the conventional cell. Valleys with a barrier of under 15 meV between them count as one. Where two bands cross, the interpolation can make the crossing look like a valley.", "The sums count the calculated bands' states within 1.2 eV of the band edges, with BoltzTraP2's limit on the Fermi function's argument (fd._FD_XMAX) set to 60. For the second set, our script finds the mean squared velocity at each energy in bins of 0.005 meV, on up to eight randomly shifted k-meshes.", "BoltzTraP2 interpolated the bands from 432 k-points that symmetry leaves distinct, and misses further points near the edges by about 1 meV. The crystal's lattice planes lie up to 11.4 Å apart, so each k-point near a band edge was put on a line of 16 across the zone, at right angles to those planes. As a check, the sums were repeated with lines of half as many, and with a Fourier series that is smoother from one line to the next, each time with other random shifts. That changes the given tables of Seebeck coefficients and conductivities by 5% or less, with a coefficient's size taken as at least 86 μV/K and at most 500. Any that it changes by over 5%, or doesn't give, is null, as is an axis's coefficient wherever its conductivity is. So is any mass or power factor that rests on one, or itself changes by over 10%, or whose best doping isn't settled.", "The values without an axis are for grains of all orientations side by side. It can conduct under 5% as well along a as it does at best, so the coefficient there is of little use.", "The highest power factor is sought among the dopings of 10¹⁷ to 10²¹ per cm³ that give the coefficient the carriers' own sign, and leave the Fermi level within 0.5 eV of the gap. At 300, 600 and 900 K it is still rising at one of those limits.", "The remaining notes are on the crystal's structure and ground state.", "Learned potentials relaxed some other structures of this formula and put them higher, and DFT didn't calculate them, so one may still be lower."]}, "run_times": {"this_property": ["r²SCAN+SOC single point with band energies, 2 runs (20 atoms, 24 k-points): 27 s (bands at 33 k-points) and 42 s (bands at 99 k-points) on 16 vCPUs (AMD EPYC).", "r²SCAN+SOC single point with band energies, 2 runs (20 atoms, 24 k-points, bands at 171 k-points): 2.4 to 2.6 min each on 16 vCPUs (Intel Xeon).", "BoltzTraP2, band interpolation and Boltzmann transport, 3 runs (20 atoms, 21 bands): from 37 s (240 irreducible k-points) to 44 s (432 irreducible k-points) on 4 vCPUs (AMD EPYC), summing to 2.0 min.", "BoltzTraP2, band interpolation and search for valleys (20 atoms, 21 bands, 96 irreducible k-points): 2 s on 4 vCPUs (Intel Xeon).", "Together these used 1.8 vCPU-hours."]}}